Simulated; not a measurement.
{"material": "amorphous SiO₂/largely crystalline HfO₂ with an oxide layer of 75% Gd and 25% In", "family": "dipole layers between amorphous silica and largely crystalline hafnia", "design": {"dopant": "Gd", "codopant": "In", "share": 25}, "added_cations_1e14_per_cm2": {"Gd": 5.44, "In": 1.81}, "method": "Learned potentials made this structure. NEP89 quenched the two films, and PET-MAD relaxed them, and then, with every mass set to 25 u, melted the middle of the stack at 5000 K, held it at 3200 K for 4.5 ps, cooled it to 1400 K in 9 ps and then to 100 K, and relaxed it. r²SCAN in VASP at 420 eV (PAW, Γ point, dipole correction) then relaxed it for up to 12 steps, towards 0.12 eV/Å. Atoms tagged 0 stayed where the potentials put them, and those tagged 2 moved as one body. A threshold shift is the vacuum step of a blank, which is the same stack with a layer of HfO₂, less this stack's. The learned potential is poor for open 4f shells, so it melted Y in place of Gd, and only the DFT relaxation tells the two apart. There Gd is trivalent, with its 4f electrons held in the core, so their levels are left out of the gap. Our DFT code has no PAW file of Eu, Gd or Yb with 4f in the core, so VASP calculated these cells. The undoped ones are our DFT code's.", "check_against_measurements": "This method missed its check: for six elements, differences between mean shifts were 0.32 V off, where 0.25 was allowed and predicting no change gives 0.44. That supports a large change's direction, and not its size. The other quantities are unchecked. Measured with Gd alone, in other stacks: about −0.35 V from a cap of unknown dose, though +0.11 V without the gate's silicon overlayer (Caraveo-Frescas et al., Applied Physics Letters, 2012). No measured shift was compared for In.", "limits": "There is no silicon channel, gate metal or fixed charge, and the layer was put at the interface by hand. The potentials have no explicit long-range electrostatics. PET-MAD's energies favour large dipoles more than r²SCAN's do, so it probably exaggerates differences between layers. The slab's free faces can set its gap. The melt's height is fixed by an assumed volume for each oxide, which the added thickness mostly repeats.", "note": "This is one small glass. Its step scatters from glass to glass by 0.6 to 1.2 V, depending on the layer, so only the mean of many is a prediction. A state's shares are of its weight inside VASP's PAW spheres, and another division would give other shares.", "zero_of_the_shifts": "The blank only adds HfO₂ to HfO₂, which should shift nothing, yet its vacuum step lies 0.26 ± 0.05 V from that of the stack with no layer, for an unknown cause. So the zero of these shifts is unsure by about that much, and those from the blank were mostly more negative than the measured ones.", "threshold_shift_of_all_cells_V": {"mean": -0.324, "standard_error": 0.075, "cells": 127, "mean_from_the_stack_with_no_layer": -0.064}, "r2SCAN": {"vacuum_step_hafnia_less_silica_eV": -0.824, "slab_gap_eV": 3.788, "highest_filled_state_shares": {"O": 0.91, "Si": 0.0, "Hf": 0.09, "Gd": 0.0, "In": 0.0}, "lowest_empty_state_shares": {"O": 0.37, "Si": 0.01, "Hf": 0.13, "Gd": 0.13, "In": 0.36}, "threshold_shift_V": -0.769, "largest_force_left_eV_per_angstrom": 0.263, "dopants": {"Gd": {"effective_coordination_number": 4.79, "oxygen_bond_angstrom": 2.247, "share_of_its_oxygens_on_Si": 0.38, "share_of_its_oxygens_on_Hf": 0.67}, "In": {"effective_coordination_number": 4.53, "oxygen_bond_angstrom": 2.163, "share_of_its_oxygens_on_Si": 0.11, "share_of_its_oxygens_on_Hf": 0.78}}, "Si_O_Si_bridges": 42, "oxygens_on_one_Si": 12, "O_O_bonds": 0}, "structure_from_the_learned_potentials": {"cell_angstrom": [10.5, 10.5, 29.0], "elements": "O O O Si O Si O Si O O O Si Si O Si O Si O O Si O O O Si Si O O O Si Si O Si O Si O Si O Si O Si O O Si O Si O O O O Si O O O O O O O O O O Si O Si O Si O O O O O Si O O O O O Hf O Hf Hf Hf Hf O O O O Hf O O Hf O O Hf O O Hf O O Hf O O O Hf O O O O Hf O Hf Hf O O O Hf O Hf O Hf O Hf O O Hf O O O O O O O O O O Hf Hf O Hf O Hf O O Hf O O O O O O Gd O Gd Gd Gd O O O O In Gd O O Gd In", "tags": "00010110010111000001011011011100011010101001101101001010110000110101000111112111221121212222221222112111212122122211121211122221211211212212211211111111111111111111", "positions_angstrom": [[5.747, 2.725, 7.532], [1.735, 3.892, 5.564], [0.318, 4.396, 7.71], [6.099, 3.261, 9.027], [6.294, 5.914, 7.392], [5.875, 1.519, 11.545], [1.008, 3.872, 10.307], [0.259, 4.372, 6.083], [9.318, 0.576, 5.302], [7.78, 5.535, 12.401], [5.131, 6.697, 5.296], [9.547, 8.664, 11.029], [0.382, 4.96, 9.252], [1.555, 0.545, 11.372], [8.843, 1.992, 5.962], [10.344, 5.91, 5.679], [7.461, 5.685, 8.494], [9.013, 8.357, 5.942], [1.593, 8.544, 7.666], [6.656, 9.031, 11.015], [6.5, 4.325, 5.341], [5.446, 8.762, 9.891], [9.793, 9.928, 12.033], [5.953, 2.95, 5.943], [1.476, 7.904, 9.142], [6.567, 7.974, 12.253], [3.918, 0.04, 8.529], [9.523, 5.439, 10.084], [9.233, 5.762, 11.688], [4.179, 8.976, 8.897], [9.634, 3.344, 5.472], [9.035, 6.769, 6.144], [1.346, 0.962, 8.334], [0.616, 3.521, 11.885], [6.354, 6.319, 14.444], [6.416, 5.857, 5.763], [0.267, 8.556, 9.958], [2.049, 9.017, 6.183], [6.306, 2.034, 10.052], [10.226, 0.905, 8.365], [6.879, 6.42, 9.795], [4.352, 7.884, 7.635], [3.193, 3.701, 6.292], [1.375, 6.28, 9.171], [6.414, 6.433, 12.8], [0.735, 9.336, 5.326], [2.981, 8.221, 9.772], [5.066, 5.842, 12.187], [9.304, 1.963, 7.531], [7.877, 0.958, 16.126], [8.743, 6.346, 7.716], [9.842, 10.011, 7.638], [6.52, 2.424, 12.707], [4.4, 3.028, 5.378], [8.114, 8.865, 10.315], [3.531, 5.275, 6.773], [4.27, 1.416, 11.713], [1.904, 3.162, 12.783], [7.236, 1.981, 5.627], [2.794, 10.474, 6.291], [9.833, 9.723, 6.038], [7.792, 6.409, 5.188], [10.473, 0.778, 11.368], [10.106, 2.235, 12.014], [3.943, 6.858, 6.399], [9.79, 0.88, 9.896], [7.516, 4.09, 8.811], [9.607, 7.322, 11.93], [2.828, 7.73, 5.585], [3.059, 2.506, 7.414], [2.815, 0.906, 7.643], [6.479, 10.494, 11.616], [0.436, 7.836, 18.007], [6.299, 5.532, 17.103], [9.018, 5.695, 19.584], [0.986, 0.533, 14.134], [0.548, 5.684, 23.381], [2.399, 2.56, 16.41], [9.404, 4.121, 18.434], [0.624, 1.455, 19.739], [2.299, 8.349, 22.277], [7.547, 5.685, 23.381], [1.864, 8.108, 15.739], [3.68, 0.904, 14.507], [7.548, 6.937, 21.798], [2.219, 0.224, 19.524], [9.297, 8.348, 22.279], [8.712, 2.299, 15.615], [7.545, 4.213, 21.994], [5.794, 3.097, 22.283], [0.546, 9.464, 21.994], [9.296, 4.537, 23.809], [7.548, 0.433, 23.387], [7.545, 1.686, 21.806], [9.292, 8.162, 20.145], [0.547, 0.432, 23.388], [5.802, 9.786, 23.809], [2.297, 4.535, 23.811], [2.345, 3.808, 18.016], [8.74, 10.135, 15.684], [7.55, 9.466, 21.99], [5.953, 5.709, 19.825], [7.535, 1.565, 19.634], [5.753, 8.172, 20.145], [5.792, 1.729, 23.76], [9.467, 5.268, 16.68], [2.295, 6.977, 23.749], [0.382, 6.836, 19.746], [5.797, 6.98, 23.751], [4.046, 5.685, 23.379], [2.673, 1.318, 12.854], [4.044, 4.212, 21.991], [9.295, 9.784, 23.812], [9.298, 1.727, 23.76], [4.174, 6.983, 19.56], [0.886, 5.226, 18.604], [5.747, 4.186, 18.583], [2.294, 1.725, 23.762], [0.719, 6.524, 16.484], [5.794, 4.539, 23.805], [4.106, 1.203, 19.538], [5.872, 2.912, 20.196], [2.283, 7.638, 20.101], [2.295, 3.094, 22.286], [0.547, 6.936, 21.796], [4.047, 6.937, 21.796], [2.299, 9.783, 23.807], [4.946, 3.689, 15.584], [9.299, 6.978, 23.753], [0.656, 10.394, 16.994], [3.846, 5.192, 18.463], [0.547, 1.685, 21.804], [2.27, 2.88, 19.974], [9.407, 0.409, 19.704], [9.295, 3.097, 22.285], [4.3, 1.74, 16.122], [4.044, 1.686, 21.804], [5.8, 8.349, 22.277], [9.372, 2.928, 20.172], [4.049, 0.432, 23.387], [4.052, 9.465, 21.993], [5.893, 0.433, 19.699], [7.459, 7.1, 19.686], [0.547, 4.212, 21.994], [10.29, 4.804, 12.479], [7.775, 7.9, 17.866], [6.367, 1.332, 15.621], [7.834, 0.723, 17.736], [3.966, 0.308, 17.557], [4.795, 6.156, 10.119], [2.244, 5.234, 16.323], [9.294, 9.498, 18.041], [7.883, 6.717, 16.072], [0.463, 1.774, 15.846], [3.92, 7.729, 17.729], [9.829, 7.473, 15.247], [4.904, 4.211, 9.51], [7.568, 3.268, 18.271], [0.231, 9.311, 14.927], [4.371, 5.873, 16.104], [4.293, 2.73, 18.154], [0.374, 2.683, 18.026], [6.831, 3.285, 14.531], [2.504, 9.31, 17.472]]}, "structure_after_r2SCAN": {"cell_angstrom": [10.5, 10.5, 29.0], "elements": "O O O Si O Si O Si O O O Si Si O Si O Si O O Si O O O Si Si O O O Si Si O Si O Si O Si O Si O Si O O Si O Si O O O O Si O O O O O O O O O O Si O Si O Si O O O O O Si O O O O O Hf O Hf Hf Hf Hf O O O O Hf O O Hf O O Hf O O Hf O O Hf O O O Hf O O O O Hf O Hf Hf O O O Hf O Hf O Hf O Hf O O Hf O O O O O O O O O O Hf Hf O Hf O Hf O O Hf O O O O O O Gd O Gd Gd Gd O O O O In Gd O O Gd In", "tags": "00010110010111000001011011011100011010101001101101001010110000110101000111112111221121212222221222112111212122122211121211122221211211212212211211111111111111111111", "positions_angstrom": [[5.747, 2.725, 7.532], [1.735, 3.892, 5.564], [0.318, 4.396, 7.71], [6.146, 3.218, 9.019], [6.294, 5.914, 7.392], [6.076, 1.542, 11.433], [1.072, 3.907, 10.284], [0.259, 4.372, 6.083], [9.318, 0.576, 5.302], [7.866, 5.544, 12.389], [5.131, 6.697, 5.296], [9.651, 8.728, 11.018], [0.428, 4.978, 9.232], [1.701, 0.713, 11.212], [8.843, 1.992, 5.962], [10.344, 5.91, 5.679], [7.461, 5.685, 8.494], [9.013, 8.357, 5.942], [1.593, 8.544, 7.666], [6.774, 9.094, 10.89], [6.5, 4.325, 5.341], [5.56, 8.849, 9.789], [9.976, 9.978, 12.017], [5.953, 2.95, 5.943], [1.553, 7.91, 9.143], [6.665, 8.009, 12.073], [3.918, 0.04, 8.529], [9.57, 5.462, 10.057], [9.313, 5.801, 11.654], [4.241, 8.993, 8.878], [9.634, 3.344, 5.472], [9.035, 6.769, 6.144], [1.346, 0.962, 8.334], [0.711, 3.576, 11.866], [6.608, 6.694, 14.338], [6.416, 5.857, 5.763], [0.381, 8.582, 9.976], [2.049, 9.017, 6.183], [6.507, 1.939, 9.911], [10.226, 0.905, 8.365], [6.888, 6.425, 9.793], [4.352, 7.884, 7.635], [3.193, 3.701, 6.292], [1.433, 6.288, 9.149], [6.538, 6.543, 12.727], [0.735, 9.336, 5.326], [3.058, 8.224, 9.774], [5.172, 5.874, 12.247], [9.304, 1.963, 7.531], [8.345, 1.132, 15.843], [8.743, 6.346, 7.716], [9.842, 10.011, 7.638], [6.76, 2.511, 12.505], [4.4, 3.028, 5.378], [8.253, 8.943, 10.235], [3.531, 5.275, 6.773], [4.468, 1.505, 11.501], [2.032, 3.278, 12.741], [7.236, 1.981, 5.627], [2.794, 10.474, 6.291], [9.833, 9.723, 6.038], [7.792, 6.409, 5.188], [10.613, 0.848, 11.335], [10.214, 2.288, 12.012], [3.943, 6.858, 6.399], [9.828, 0.925, 9.906], [7.516, 4.09, 8.811], [9.636, 7.367, 11.893], [2.828, 7.73, 5.585], [3.059, 2.506, 7.414], [2.815, 0.906, 7.643], [6.623, 10.511, 11.589], [0.968, 8.109, 17.717], [6.858, 5.768, 16.819], [9.596, 6.018, 19.305], [1.368, 0.688, 13.864], [1.123, 6.008, 23.077], [2.931, 2.851, 16.178], [9.953, 4.433, 18.174], [1.168, 1.795, 19.464], [2.874, 8.672, 21.972], [8.122, 6.009, 23.077], [2.387, 8.338, 15.492], [4.017, 1.197, 14.279], [8.124, 7.261, 21.494], [2.747, 0.57, 19.254], [9.872, 8.672, 21.975], [9.195, 2.443, 15.278], [8.121, 4.537, 21.689], [6.37, 3.421, 21.979], [1.122, 9.787, 21.69], [9.871, 4.861, 23.504], [8.124, 0.756, 23.083], [8.12, 2.01, 21.502], [9.867, 8.473, 19.859], [1.123, 0.756, 23.084], [6.377, 10.109, 23.505], [2.872, 4.859, 23.507], [2.894, 4.11, 17.751], [9.127, 10.237, 15.447], [8.125, 9.79, 21.686], [6.521, 6.013, 19.499], [8.075, 1.888, 19.346], [6.326, 8.467, 19.858], [6.367, 2.053, 23.456], [9.982, 5.545, 16.425], [2.871, 7.301, 23.445], [0.948, 7.143, 19.46], [6.372, 7.304, 23.447], [4.621, 6.008, 23.075], [2.908, 1.466, 12.67], [4.619, 4.535, 21.687], [9.87, 10.108, 23.508], [9.874, 2.051, 23.456], [4.755, 7.285, 19.283], [1.438, 5.531, 18.326], [6.289, 4.471, 18.282], [2.87, 2.049, 23.458], [1.237, 6.756, 16.232], [6.37, 4.863, 23.501], [4.642, 1.527, 19.262], [6.43, 3.24, 19.909], [2.855, 7.959, 19.789], [2.87, 3.418, 21.982], [1.122, 7.26, 21.492], [4.623, 7.261, 21.492], [2.875, 10.106, 23.502], [5.488, 3.91, 15.333], [9.875, 7.302, 23.449], [1.172, 10.68, 16.693], [4.388, 5.484, 18.209], [1.122, 2.009, 21.5], [2.832, 3.198, 19.695], [9.953, 0.769, 19.444], [9.87, 3.421, 21.981], [4.792, 2.01, 15.851], [4.619, 2.01, 21.5], [6.375, 8.672, 21.973], [9.954, 3.267, 19.894], [4.625, 0.756, 23.083], [4.627, 9.788, 21.689], [6.433, 0.778, 19.405], [8.023, 7.374, 19.423], [1.122, 4.536, 21.69], [10.368, 4.853, 12.457], [8.312, 8.17, 17.622], [6.83, 1.518, 15.358], [8.373, 1.028, 17.467], [4.488, 0.595, 17.295], [4.794, 6.11, 10.167], [2.743, 5.479, 16.057], [9.834, 9.795, 17.821], [8.371, 7.063, 15.797], [0.987, 2.089, 15.548], [4.495, 8.013, 17.451], [10.389, 7.618, 14.923], [4.962, 4.13, 9.597], [8.134, 3.577, 18.009], [0.665, 9.507, 14.726], [4.854, 6.228, 15.876], [4.84, 3.018, 17.863], [0.916, 3.002, 17.748], [7.338, 3.495, 14.237], [3.043, 9.586, 17.169]]}, "run_times": ["melt and quench of 2 cells with the learned potential PET-MAD, 64 runs (164 atoms): 2,525 to 8,018 s each on 4 vCPUs (AMD EPYC, Intel Xeon).", "r²SCAN relaxation in VASP, 128 runs (164 atoms): 1,011 to 12,956 s each on 16 vCPUs (AMD EPYC, Intel Xeon).", "HSE06 single point in VASP, 4 runs (164 atoms): 1,352 to 2,880 s each on 16 vCPUs (AMD EPYC)."]}